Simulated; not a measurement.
{"material": "amorphous Al₀.₅Ga₀.₅O₀.₉₁N₀.₃₉ on monolayer WS₂", "family": "amorphous insulators on monolayer channels", "design": {"channel": "WS2", "host": "Al", "guest": "Ga", "share": 0.5, "nitrogen": 0.3}, "what": "one periodic stack of amorphous Al₀.₅Ga₀.₅O₀.₉₁N₀.₃₉ and monolayer WS₂, with two interfaces", "formula": "Al31Ga31W12H8N26O58S24", "method": "A stack is periodic, with one perfect trigonal prismatic sheet of 12 formula units between the two faces of a film of the insulator. The film was melted and quenched alone by the learned potential PET-MAD, with every mass set to 25 u, and four hydrogens on each face, which extra anions balance (two H₂O in an oxide). Restraints kept it within 21 Å, the anions apart, and each hydrogen on an anion near its face. That potential, with D3's dispersion, laid the sheet on the film and set the stack's height. Then r²SCAN+rVV10 relaxed its atoms for up to about eight steps at Γ, and r²SCAN at one other k-point lined up the sheet and the film's middle by the potentials at their atoms. The insulator's edges are medians over 6 cells of the glass alone, which PET-MAD quenched and r²SCAN relaxed. They are from PBE0 with 1/ε∞ of exact exchange, in one snapshot of PET-MAD's zero-point and 300 K vibrations. The sheet is cut from the 2H crystal, as r²SCAN+rVV10 relaxes that. Its edges are the free sheet's in HSE06, each moved as spin–orbit coupling moves r²SCAN's. The code is our DFT code, but for the crystal, the spin–orbit shifts and the glass's ε∞, which are VASP's.", "check_against_measurements": {"summary": "This method failed its check, against 20 barriers for holes by photoemission on MoS₂ and WS₂ of one or more layers. A change of insulator was 1.31 eV off (root mean square), where 0.5 was allowed and predicting no change gives 1.28. The values were 1.0 eV off, and the worst, one each of TiO₂ and ZnO, 2.5 eV. Three changes of channel on silica were 0.95 eV off, against 0.57. Six conduction edges by internal photoemission were from 0.4 eV too low to 1.4 eV too high. These figures are from before hydrogen was tethered to the anions in the melt. The channel's gap, which the barrier for electrons subtracts, is unchecked, as are the density, the permittivity and the bonds.", "properties": {}}, "caveats": ["The barriers rest on the dipoles of the film's faces, which the potential and the assumed amount of hydrogen set, and the standard errors leave that out. The potential feels no long-range field, and nothing keeps a film unpolarised. So a stack's barriers are for the film's middle, between faces whose own can differ by 2 eV. An insulator that is grown on a sheet may meet it quite differently, and its screening of the sheet's gap isn't included.", "A stack has a gap if r²SCAN gives it over 0.3 eV at its one k-point. The others are averaged in, and the mean is unsound if they are the majority.", "By our own rule, a cell is partly crystallised if its cations' strongest Bragg peak is over half a perfect crystal's. Glassy ones have 0.15 to 0.4 of it, and some lie between.", "The hybrid's gaps of these glasses can miss those of real films by about 2 eV either way. Silica's is 9.9 eV against a measured 8.9 (Afanas'ev and Stesmans, 2000).", "The quick quench leaves defects in some films, such as molecules of water, or silicon with under four anions."], "against_photoemission": "This very pair wasn't compared. In the check's Al₂O₃ on monolayer WS₂, the barrier for holes is 0.32 eV above one group's measured value. Nitrogen moves the valence edge, and this design may miss by another amount.", "this_stack": {"electron_barrier_ev": 0.526, "hole_barrier_ev": 1.66, "r2scan_gap_at_one_k_point_ev": 2.166}, "mean_of_all_stacks": {"electron_barrier_ev": 0.538, "hole_barrier_ev": 1.65, "percent_with_a_gap": 100.0}, "partly_crystallised": false, "strongest_bragg_peak_of_the_cations": 0.265, "closest_pair_across_without_hydrogen": {"atoms": "S–O", "angstrom": 2.83}, "hydrogens_on_no_anion": 0, "oxygens_with_two_or_more_hydrogens": 0, "quench_ps": 15.0, "structure_from_learned_potential": {"lattice_angstrom": [[10.97, 0.0, 0.0], [-5.485, 9.5, 0.0], [0.0, 0.0, 25.772]], "sites_fractional": [["W", 0.1914, 0.693, 0.0581], ["S", 0.859, 0.3601, 0.9975], ["S", 0.859, 0.3595, 0.1187], ["W", 0.3595, 0.0269, 0.0581], ["S", 0.0237, 0.6931, 0.9984], ["S", 0.0251, 0.6923, 0.1194], ["W", 0.1911, 0.1931, 0.0588], ["S", 0.8573, 0.8582, 0.9983], ["S", 0.8572, 0.859, 0.1195], ["W", 0.3576, 0.5264, 0.059], ["S", 0.0251, 0.1919, 0.9977], ["S", 0.0247, 0.193, 0.1192], ["W", 0.5253, 0.8593, 0.0579], ["S", 0.1917, 0.5262, 0.9979], ["S", 0.1909, 0.5271, 0.1193], ["W", 0.5249, 0.3597, 0.0582], ["S", 0.1922, 0.0266, 0.9989], ["S", 0.1925, 0.0263, 0.1192], ["W", 0.6905, 0.6921, 0.0586], ["S", 0.3573, 0.3603, 0.9985], ["S", 0.3585, 0.3594, 0.1193], ["W", 0.8584, 0.0257, 0.0586], ["S", 0.5238, 0.6917, 0.9978], ["S", 0.5244, 0.6939, 0.1193], ["W", 0.693, 0.193, 0.0584], ["S", 0.3584, 0.86, 0.9974], ["S", 0.3602, 0.8618, 0.1174], ["W", 0.8581, 0.5259, 0.0586], ["S", 0.5268, 0.1933, 0.998], ["S", 0.526, 0.1934, 0.1187], ["W", 0.024, 0.8588, 0.0591], ["S", 0.6915, 0.5261, 0.9977], ["S", 0.6911, 0.5253, 0.1191], ["W", 0.0253, 0.3593, 0.0583], ["S", 0.6923, 0.0257, 0.9979], ["S", 0.691, 0.0259, 0.1189], ["Ga", 0.3345, 0.4108, 0.5947], ["N", 0.4524, 0.616, 0.5921], ["Ga", 0.5043, 0.4708, 0.3573], ["O", 0.4317, 0.2686, 0.9002], ["Ga", 0.5392, 0.0366, 0.3163], ["Ga", 0.8197, 0.9571, 0.5551], ["Al", 0.1161, 0.1198, 0.8462], ["Ga", 0.524, 0.8836, 0.613], ["O", 0.1705, 0.6923, 0.9029], ["Al", 0.6403, 0.5666, 0.4462], ["O", 0.08, 0.3113, 0.7582], ["Ga", 0.9903, 0.6304, 0.3471], ["Al", 0.1451, 0.408, 0.8169], ["Al", 0.5215, 0.1617, 0.6628], ["Ga", 0.5423, 0.5358, 0.7332], ["O", 0.664, 0.3342, 0.6765], ["Ga", 0.4428, 0.6244, 0.5165], ["Ga", 0.8823, 0.213, 0.7408], ["O", 0.3699, 0.5884, 0.2815], ["Ga", 0.3772, 0.3853, 0.8748], ["O", 0.7205, 0.1218, 0.2807], ["Al", 0.0072, 0.7345, 0.4645], ["O", 0.6477, 0.5962, 0.6701], ["Al", 0.2535, 0.7619, 0.5421], ["O", 0.7205, 0.0876, 0.4723], ["O", 0.1155, 0.3926, 0.3406], ["O", 0.1084, 0.9162, 0.4473], ["Ga", 0.3328, 0.7396, 0.7523], ["Al", 0.9888, 0.0127, 0.749], ["O", 0.1224, 0.1332, 0.6944], ["O", 0.6041, 0.2323, 0.3344], ["N", 0.8224, 0.0215, 0.7213], ["Ga", 0.0128, 0.4755, 0.68], ["N", 0.059, 0.7183, 0.5326], ["N", 0.0739, 0.8356, 0.6519], ["O", 0.9383, 0.0478, 0.4994], ["O", 0.0677, 0.9999, 0.5781], ["Al", 0.9887, 0.2974, 0.5993], ["Al", 0.7082, 0.3484, 0.3839], ["N", 0.1524, 0.3106, 0.5576], ["N", 0.3534, 0.0675, 0.6275], ["Al", 0.1179, 0.6238, 0.8422], ["O", 0.0893, 0.1681, 0.4202], ["Ga", 0.6036, 0.0497, 0.817], ["N", 0.5339, 0.5689, 0.8634], ["N", 0.686, 0.161, 0.8807], ["Ga", 0.3103, 0.0269, 0.4602], ["O", 0.5936, 0.2548, 0.5212], ["N", 0.1633, 0.039, 0.7928], ["O", 0.4618, 0.1005, 0.8262], ["O", 0.6269, 0.702, 0.7706], ["Al", 0.4819, 0.3393, 0.5223], ["Al", 0.8773, 0.0811, 0.439], ["O", 0.7103, 0.4027, 0.8609], ["O", 0.8777, 0.1051, 0.5988], ["O", 0.6091, 0.0634, 0.6471], ["O", 0.4521, 0.3406, 0.5893], ["O", 0.617, 0.4292, 0.4039], ["Al", 0.5564, 0.9415, 0.4925], ["Al", 0.2359, 0.8321, 0.2682], ["O", 0.3308, 0.654, 0.3805], ["O", 0.4005, 0.0781, 0.4007], ["O", 0.2966, 0.7705, 0.2187], ["O", 0.8677, 0.1646, 0.3794], ["N", 0.1942, 0.3088, 0.8588], ["Ga", 0.2657, 0.8705, 0.6558], ["O", 0.7929, 0.7833, 0.5768], ["Ga", 0.1591, 0.0376, 0.6424], ["Al", 0.2365, 0.5716, 0.3209], ["O", 0.5987, 0.9181, 0.3509], ["O", 0.0848, 0.4131, 0.4374], ["N", 0.0329, 0.9592, 0.8875], ["Ga", 0.9593, 0.5289, 0.5631], ["O", 0.9422, 0.8317, 0.7515], ["N", 0.356, 0.3075, 0.3378], ["O", 0.0601, 0.7139, 0.8047], ["O", 0.2476, 0.598, 0.8083], ["Ga", 0.1329, 0.1412, 0.5272], ["N", 0.2643, 0.8646, 0.7311], ["O", 0.6481, 0.4631, 0.768], ["O", 0.8054, 0.3397, 0.4351], ["N", 0.365, 0.997, 0.2949], ["N", 0.3122, 0.1634, 0.5071], ["Ga", 0.2081, 0.6122, 0.4356], ["Al", 0.6431, 0.3063, 0.7466], ["O", 0.0709, 0.6577, 0.418], ["Ga", 0.3233, 0.0384, 0.7713], ["N", 0.3859, 0.9395, 0.5102], ["O", 0.6657, 0.863, 0.6466], ["Al", 0.5184, 0.7612, 0.3898], ["Ga", 0.1811, 0.2708, 0.3606], ["O", 0.8789, 0.9635, 0.2881], ["Ga", 0.636, 0.8543, 0.7306], ["N", 0.5081, 0.504, 0.4935], ["Ga", 0.7899, 0.0338, 0.3237], ["Al", 0.5675, 0.7458, 0.83], ["N", 0.9136, 0.2811, 0.6693], ["N", 0.6069, 0.6542, 0.3838], ["O", 0.6231, 0.9098, 0.5505], ["Al", 0.8027, 0.7544, 0.3843], ["O", 0.6802, 0.8613, 0.8768], ["N", 0.2588, 0.6142, 0.5055], ["Al", 0.5517, 0.2275, 0.877], ["N", 0.7499, 0.2393, 0.7797], ["Al", 0.2119, 0.3172, 0.7133], ["O", 0.0908, 0.8691, 0.2485], ["Ga", 0.0493, 0.7588, 0.7235], ["Al", 0.0199, 0.8466, 0.8193], ["N", 0.3267, 0.7771, 0.6105], ["O", 0.525, 0.7903, 0.458], ["Al", 0.3124, 0.6153, 0.6498], ["Ga", 0.7652, 0.3109, 0.2858], ["N", 0.9361, 0.7633, 0.3426], ["O", 0.8271, 0.6812, 0.447], ["O", 0.8397, 0.5742, 0.5973], ["O", 0.8382, 0.7338, 0.8466], ["Ga", 0.9719, 0.7855, 0.5874], ["Ga", 0.1042, 0.4127, 0.5099], ["Al", 0.8168, 0.325, 0.8446], ["Ga", 0.7656, 0.5213, 0.6617], ["Ga", 0.3521, 0.1285, 0.3388], ["Ga", 0.3968, 0.0904, 0.5558], ["O", 0.9348, 0.038, 0.8168], ["Ga", 0.6957, 0.5551, 0.8335], ["O", 0.368, 0.3996, 0.7478], ["Al", 0.955, 0.3519, 0.3864], ["O", 0.4748, 0.162, 0.7288], ["O", 0.1893, 0.5989, 0.7019], ["Al", 0.7515, 0.2592, 0.4961], ["O", 0.1515, 0.6722, 0.3079], ["O", 0.863, 0.9298, 0.4035], ["O", 0.2573, 0.4241, 0.6575], ["O", 0.7436, 0.3752, 0.225], ["O", 0.9187, 0.5664, 0.7054], ["Al", 0.053, 0.9965, 0.4016], ["Al", 0.6361, 0.6989, 0.6182], ["Al", 0.8492, 0.8998, 0.8669], ["O", 0.0014, 0.4332, 0.8439], ["O", 0.0816, 0.5037, 0.6094], ["N", 0.9118, 0.3486, 0.5376], ["N", 0.8752, 0.4322, 0.342], ["Al", 0.0009, 0.9117, 0.2985], ["O", 0.448, 0.7144, 0.7012], ["N", 0.5225, 0.866, 0.7902], ["O", 0.1338, 0.0504, 0.3393], ["Al", 0.7841, 0.0757, 0.657], ["H", 0.7889, 0.4762, 0.224], ["H", 0.3959, 0.6537, 0.2529], ["H", 0.11, 0.9137, 0.2146], ["H", 0.2375, 0.6837, 0.2008], ["H", 0.2271, 0.7912, 0.9088], ["H", 0.5688, 0.6045, 0.9003], ["H", 0.7006, 0.111, 0.9111], ["H", 0.0627, 0.9316, 0.9203]]}, "structure_after_r2scan": {"lattice_angstrom": [[10.97, 0.0, 0.0], [-5.485, 9.5, 0.0], [0.0, 0.0, 25.772]], "sites_fractional": [["W", 0.223, 0.7284, 0.0608], ["S", 0.8896, 0.3945, 0.0], ["S", 0.8904, 0.3944, 0.1219], ["W", 0.3901, 0.0617, 0.0605], ["S", 0.055, 0.7285, 0.0008], ["S", 0.0564, 0.7272, 0.1223], ["W", 0.2223, 0.2279, 0.0614], ["S", 0.887, 0.8932, 0.0017], ["S", 0.8891, 0.894, 0.1232], ["W", 0.3893, 0.5612, 0.0621], ["S", 0.0552, 0.2264, 0.0004], ["S", 0.0565, 0.2285, 0.1226], ["W", 0.5561, 0.8945, 0.0612], ["S", 0.2236, 0.5608, 0.0006], ["S", 0.2214, 0.5607, 0.1219], ["W", 0.5559, 0.3941, 0.0613], ["S", 0.2219, 0.0612, 0.0006], ["S", 0.2239, 0.0613, 0.1223], ["W", 0.7217, 0.727, 0.0623], ["S", 0.3888, 0.3957, 0.0009], ["S", 0.3895, 0.3938, 0.1225], ["W", 0.8896, 0.0611, 0.0622], ["S", 0.5557, 0.7266, 0.0009], ["S", 0.5553, 0.7285, 0.123], ["W", 0.7233, 0.2279, 0.0615], ["S", 0.3899, 0.8945, 0.9995], ["S", 0.3905, 0.8968, 0.1209], ["W", 0.8892, 0.5609, 0.0613], ["S", 0.5581, 0.2286, 0.0003], ["S", 0.5557, 0.227, 0.122], ["W", 0.0554, 0.8943, 0.0619], ["S", 0.7224, 0.5617, 0.0005], ["S", 0.7223, 0.5597, 0.1226], ["W", 0.056, 0.3939, 0.061], ["S", 0.724, 0.0607, 0.0012], ["S", 0.722, 0.061, 0.1227], ["Ga", 0.327, 0.4018, 0.5937], ["N", 0.446, 0.6077, 0.5911], ["Ga", 0.4953, 0.4612, 0.357], ["O", 0.4264, 0.262, 0.902], ["Ga", 0.5331, 0.0318, 0.3149], ["Ga", 0.8117, 0.9489, 0.5543], ["Al", 0.1086, 0.11, 0.8457], ["Ga", 0.5171, 0.8748, 0.6119], ["O", 0.175, 0.6848, 0.9033], ["Al", 0.632, 0.5586, 0.4453], ["O", 0.0722, 0.3026, 0.7577], ["Ga", 0.9826, 0.6224, 0.346], ["Al", 0.1386, 0.3993, 0.8164], ["Al", 0.5137, 0.1531, 0.6622], ["Ga", 0.5346, 0.5288, 0.7325], ["O", 0.6563, 0.3256, 0.6759], ["Ga", 0.434, 0.6151, 0.5157], ["Ga", 0.8748, 0.2046, 0.74], ["O", 0.3642, 0.579, 0.2817], ["Ga", 0.37, 0.375, 0.8739], ["O", 0.7144, 0.1155, 0.2792], ["Al", 0.9985, 0.7259, 0.4636], ["O", 0.6406, 0.5882, 0.6694], ["Al", 0.245, 0.7522, 0.5416], ["O", 0.7114, 0.0791, 0.47], ["O", 0.1091, 0.3898, 0.3399], ["O", 0.0987, 0.9072, 0.4464], ["Ga", 0.3255, 0.7311, 0.7518], ["Al", 0.9815, 0.0036, 0.7487], ["O", 0.1142, 0.1246, 0.694], ["O", 0.5991, 0.2254, 0.3335], ["N", 0.8151, 0.0125, 0.7208], ["Ga", 0.0065, 0.4668, 0.6791], ["N", 0.0502, 0.7084, 0.5317], ["N", 0.0667, 0.8269, 0.651], ["O", 0.929, 0.0404, 0.4981], ["O", 0.0598, 0.9918, 0.5772], ["Al", 0.9796, 0.2882, 0.5985], ["Al", 0.7018, 0.341, 0.3828], ["N", 0.1446, 0.3026, 0.5569], ["N", 0.3443, 0.0583, 0.6273], ["Al", 0.1142, 0.6164, 0.8429], ["O", 0.0846, 0.1623, 0.4195], ["Ga", 0.596, 0.0426, 0.8168], ["N", 0.5254, 0.5597, 0.8625], ["N", 0.6783, 0.1549, 0.8805], ["Ga", 0.3012, 0.0168, 0.4593], ["O", 0.5862, 0.2482, 0.5182], ["N", 0.1549, 0.0301, 0.7919], ["O", 0.4532, 0.0923, 0.826], ["O", 0.62, 0.6939, 0.7707], ["Al", 0.4726, 0.3291, 0.5202], ["Al", 0.865, 0.071, 0.4381], ["O", 0.702, 0.3954, 0.8592], ["O", 0.8691, 0.0969, 0.5978], ["O", 0.6007, 0.0545, 0.6461], ["O", 0.4439, 0.3309, 0.5873], ["O", 0.6105, 0.4221, 0.4026], ["Al", 0.5478, 0.9336, 0.4915], ["Al", 0.2303, 0.826, 0.267], ["O", 0.3239, 0.6486, 0.3795], ["O", 0.3903, 0.0685, 0.3995], ["O", 0.2949, 0.765, 0.2187], ["O", 0.8628, 0.1579, 0.3782], ["N", 0.1869, 0.299, 0.8584], ["Ga", 0.2593, 0.8624, 0.6552], ["O", 0.7851, 0.7746, 0.5753], ["Ga", 0.1501, 0.0286, 0.6419], ["Al", 0.2308, 0.5676, 0.3198], ["O", 0.5929, 0.9117, 0.3496], ["O", 0.0792, 0.4055, 0.4363], ["N", 0.026, 0.9505, 0.8877], ["Ga", 0.9494, 0.5187, 0.5623], ["O", 0.9355, 0.8224, 0.7506], ["N", 0.3449, 0.2983, 0.3383], ["O", 0.057, 0.708, 0.8061], ["O", 0.2416, 0.5891, 0.8078], ["Ga", 0.1243, 0.1333, 0.5264], ["N", 0.2557, 0.8548, 0.7304], ["O", 0.6396, 0.4548, 0.7667], ["O", 0.8001, 0.3325, 0.4338], ["N", 0.3593, 0.992, 0.2931], ["N", 0.3025, 0.1531, 0.5061], ["Ga", 0.2006, 0.6049, 0.4346], ["Al", 0.6347, 0.2974, 0.7462], ["O", 0.0621, 0.6491, 0.4171], ["Ga", 0.3149, 0.0288, 0.7708], ["N", 0.3765, 0.9304, 0.5096], ["O", 0.6603, 0.8559, 0.6448], ["Al", 0.5113, 0.7545, 0.3886], ["Ga", 0.1763, 0.2732, 0.3627], ["O", 0.8759, 0.9601, 0.287], ["Ga", 0.6298, 0.8472, 0.7312], ["N", 0.4953, 0.493, 0.4911], ["Ga", 0.7841, 0.0279, 0.3221], ["Al", 0.5595, 0.7376, 0.8302], ["N", 0.9067, 0.2719, 0.6685], ["N", 0.5979, 0.6454, 0.3827], ["O", 0.6157, 0.9035, 0.5491], ["Al", 0.7938, 0.7457, 0.383], ["O", 0.6733, 0.8518, 0.8771], ["N", 0.2509, 0.6056, 0.5045], ["Al", 0.5446, 0.2211, 0.8763], ["N", 0.7423, 0.2306, 0.779], ["Al", 0.2039, 0.3088, 0.7128], ["O", 0.0846, 0.8604, 0.2477], ["Ga", 0.0425, 0.7502, 0.7228], ["Al", 0.0121, 0.8378, 0.8184], ["N", 0.3197, 0.7679, 0.6099], ["O", 0.5177, 0.7835, 0.4566], ["Al", 0.3074, 0.6074, 0.6498], ["Ga", 0.7592, 0.3045, 0.2849], ["N", 0.9194, 0.7474, 0.3393], ["O", 0.8186, 0.6735, 0.4461], ["O", 0.8319, 0.5651, 0.5974], ["O", 0.8311, 0.7255, 0.8456], ["Ga", 0.9636, 0.776, 0.5867], ["Ga", 0.0964, 0.4046, 0.5091], ["Al", 0.81, 0.3185, 0.844], ["Ga", 0.7588, 0.513, 0.6621], ["Ga", 0.3367, 0.1157, 0.3382], ["Ga", 0.385, 0.0804, 0.5556], ["O", 0.927, 0.0267, 0.8164], ["Ga", 0.6874, 0.5482, 0.8321], ["O", 0.36, 0.3933, 0.7477], ["Al", 0.9476, 0.3454, 0.3859], ["O", 0.467, 0.1527, 0.7282], ["O", 0.1831, 0.5887, 0.7012], ["Al", 0.7431, 0.2512, 0.4946], ["O", 0.1452, 0.6669, 0.3067], ["O", 0.8563, 0.9219, 0.4026], ["O", 0.2513, 0.4158, 0.6567], ["O", 0.7385, 0.3756, 0.2254], ["O", 0.9123, 0.5574, 0.7053], ["Al", 0.0469, 0.9917, 0.4013], ["Al", 0.6297, 0.6907, 0.6173], ["Al", 0.8423, 0.8908, 0.8669], ["O", 0.9953, 0.4256, 0.8438], ["O", 0.0709, 0.4939, 0.6084], ["N", 0.9035, 0.3391, 0.5362], ["N", 0.8685, 0.4244, 0.3411], ["Al", 0.9923, 0.9008, 0.2975], ["O", 0.4431, 0.7082, 0.7006], ["N", 0.5154, 0.8583, 0.7902], ["O", 0.1261, 0.0328, 0.3392], ["Al", 0.776, 0.0658, 0.6562], ["H", 0.7889, 0.4771, 0.2253], ["H", 0.3987, 0.6441, 0.253], ["H", 0.0957, 0.8973, 0.2129], ["H", 0.2365, 0.6754, 0.2025], ["H", 0.2289, 0.7842, 0.9092], ["H", 0.5611, 0.5941, 0.8994], ["H", 0.6933, 0.1048, 0.9107], ["H", 0.0589, 0.922, 0.9196]]}, "definitions": "The barrier for holes is the channel's valence edge less the insulator's, and that for electrons is the insulator's conduction edge less the channel's. By our own rule, the glass's valence edge passes over one filled level for every 20 anions, which in oxides usually puts it 0.2 to 0.7 eV under the highest, and with nitrogen can put it further. Its conduction edge passes over up to as many empty levels that are spread over fewer than ten atoms.", "run_times": ["r²SCAN and HSE06 on the channel in our DFT code, 2 runs (3 to 12 atoms): 22 to 28 s each on 16 vCPUs (AMD EPYC, Intel Xeon).", "melt, quench and vibrations of the glass with PET-MAD, 6 runs (129 atoms): 1,003 to 2,839 s each on 4 vCPUs (AMD EPYC, Intel Xeon).", "r²SCAN relaxation of the glass in our DFT code, 6 runs (129 atoms): 113 to 293 s each on 16 vCPUs (AMD EPYC, Intel Xeon).", "levels of the glass in our DFT code, once with HSE06 and twice with dielectric-dependent PBE0, 6 runs (129 atoms): 234 to 451 s each on 16 vCPUs (AMD EPYC).", "melt and quench of the film with PET-MAD, 16 runs (154 atoms): 1,710 to 3,673 s each on 4 vCPUs (AMD EPYC, Intel Xeon).", "relaxation of the sheet on the film with PET-MAD and D3, 16 runs (190 atoms): 431 to 1,202 s each on 4 vCPUs (AMD EPYC, Intel Xeon).", "r²SCAN+rVV10 relaxation of the stack in our DFT code, 16 runs (190 atoms): 59 to 179 s each on 16 vCPUs (AMD EPYC, Intel Xeon)."]}